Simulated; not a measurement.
{"formula": "CdF2", "space_group": "Fm-3m", "property": "an error bar on a formation energy", "method": {"name": "BEEF-vdW's ensemble, starting from the crystal as relaxed in r²SCAN", "program": "VASP 6.6.1", "settings": {"compare": "elements"}, "run_in": "BEEF-vdW", "as_run": ["Energies in BEEF-vdW, by VASP. Each spread is one standard deviation over its ensemble of functionals, with the structures and densities held.", "The crystal was relaxed again in BEEF-vdW, and its volume grew by 7.4%."], "by_quantity": ["formation energy: BEEF-vdW, with its ensemble's spread"], "in_general": "The crystal, its elements and competing phases are relaxed in BEEF-vdW, a trained functional with an ensemble of variants (Wellendorff et al., 2012). Of our 124 nonmagnetic compounds, 65% had a measured enthalpy within one spread. BEEF-vdW's formation enthalpies were 0.18 eV per atom too shallow for insulators, 0.12 for carbides, nitrides and borides, and about right for intermetallics. The spread misses errors that all variants share, as in NiO. VASP gives the energies, their parts, forces and stresses, and ASE makes the ensemble's members from the parts. Our own scripts step the structures to their minima, take differences between phases, and work out the members' spread and shares."}, "notes": ["Energies in BEEF-vdW, by VASP. Each spread is one standard deviation over its ensemble of functionals, with the structures and densities held.", "It wasn't set against any competing phase."], "structure": {"cell": {"a": 5.388}, "sites": [["Cd", "4a", 0, 0, 0], ["F", "8c", 0.25, 0.25, 0.25]], "relaxed_in": "r²SCAN", "starting_structure": "a measured one from the Crystallography Open Database"}, "values": {"formation_energy_in_BEEF-vdW_in_eV_per_atom": -2.313, "spread_of_the_formation_energy_over_BEEF-vdW's_ensemble_in_eV_per_atom": 0.235}, "notes_on_the_results": {"notes": ["The crystal was relaxed again in BEEF-vdW, and its volume grew by 7.4%.", "Formation energy: −2.313 eV per atom, with a spread of 0.235, from hcp Cd (space group P6_3/mmc) and F₂ molecules."], "on_the_method": {"uncertainty_of_the_calculation": {"formation energy": "0.23 eV per atom"}}}, "run_times": {"this_calculation": ["VASP, BEEF-vdW single point, 2 runs (3 atoms): 10 s (5×5×5 k-mesh, light settings) and 17 s (8×8×8 k-mesh) on 16 vCPUs.", "The learned potential PET-OMat, finite-difference Hessian to precondition DFT's relaxation (3 atoms): 9 s on 4 vCPUs (AMD EPYC).", "VASP, BEEF-vdW relaxation (3 atoms, 5×5×5 k-mesh, 4 steps): 34 s on 16 vCPUs (Intel Xeon).", "VASP, BEEF-vdW single point with its error ensemble, 3 runs: from 15 s (3 atoms, 8×8×8 k-mesh) to 3.0 min (2 atoms, 1 k-point) on 16 vCPUs, summing to 4.0 min.", "Together these used 82 vCPU-minutes."]}}